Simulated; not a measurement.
{"formula": "SrCrO4", "space_group": "P2_1/c", "property": "barrier to an ion's migration", "of": {"ion": "Sr", "charge": 2, "mechanism": "vacancy", "path": "the easiest"}, "method": {"name": "HSE06 in a supercell, on paths from nudged elastic bands in the learned potential PET-MAD", "program": "The DFT code, with UPET 0.3.1 and ASE 3.30 for the paths", "known_error": "In our tests on 21 barriers of charged defects in insulators, nearly all of them vacancies, HSE06 missed the measured one by 0.16 eV on average and was too low in 17, where r²SCAN missed by 0.13 eV."}, "notes": ["The barrier is the least energy, above the lowest form of one isolated vacancy, at which the hops that were found join into an endless path. The energy to make the vacancy, its binding to other defects, and zero-point motion are left out.", "The supercell has 48 atoms and repeats every 8.6 Å, with the crystal's lattice held. The vacancy is made by removing Sr²⁺, against a uniform background charge, so no polaron goes with it. The lattice is r²SCAN's, and HSE06's own could give another barrier. The potential has no notion of charge, so its own energies may be those of another charge.", "The potential's own figures come from structures that the learned potential PET-MAD relaxed and DFT didn't. The potential was trained on r²SCAN, and has no notion of charge.", "HSE06 samples the supercell's whole zone with one special k-point.", "Within one search, any second potential only recalculates the energies, with no atom moved, and its figures aren't given here.", "The search follows a limited number of forms and hops, and can miss a lower path.", "Fixed settings of the search for hops, unless a run says otherwise: BFGS relaxes the defect's forms to 0.015 eV/Å or for 150 steps, whichever comes first. Each hop is first relaxed halfway along, in up to 5 of the roomiest ways past the atoms in between. Only hops that may bear on a barrier, and a few more, get a band, by one of those ways. Another way gets one only if its middle lies below that band's top, so a lower way can be missed. A band starts with 5 to 9 images between its ends, and has springs of 1 eV/Å² and the improved tangent. FIRE moves it to 0.3 eV/Å or for 25 steps, and then, with its top image climbing and looser limits for the others, to 0.04 eV/Å or for 80 steps. A band that passes a resting place is split there. A top image that hasn't settled is then moved on its own, by BFGS. A hop is given up if its ends relax to other places, if over 0.12 eV/Å is left on its top image, or if an atom jumps over 2.2 Å between images. In a larger cell BFGS relaxes each form and saddle to 0.01 eV/Å or for 110 steps, with a saddle kept from moving along its unstable mode, or along its band if none is found. It counts as lost there if its fastest atom's distance to one of its 4 nearest neighbours changes by over 0.3 Å. Any band still running 120 minutes into the search is stopped, and so is any relaxation at 180 minutes.", "Fixed settings of the denser bands in PET-MAD: up to 12 hops that still have no saddle, and may decide the easiest path or the barrier that was asked for, get such bands from two starts, and keep the lower. Those have 7 to 35 images between their ends, whatever number the run has set, and springs of 5 eV/Å². FIRE moves them whole for up to 250 steps, and only then do their top images climb, by BFGS. They are given up 220 minutes into the search, and in this potential the search's other two limits on time are 180 minutes longer than usual.", "Fixed settings of DFT's correction of a hop: it takes up to 10 quasi-Newton steps, which start from the potential's force constants and move no atom over 0.2 Å. They end once the next is predicted to change the energy by under 0.02 eV, or 0.06 after the last that is allowed, and that change is added. A saddle whose first forces reach 0.15 eV/Å (rms) is also tested by a step off it, if any step is left. HSE06 takes its own such steps after the semilocal functional's, from that one's geometry and force constants wherever it has settled the cell.", "The remaining notes are on the crystal's structure and ground state.", "In a chromate or an alkali metal's vanadate, the gap in r²SCAN can be too wide, as four were by 15 to 23% in our tests."], "caution": "Some of these results are doubtful; see the notes after them.", "structure": {"cell": {"a": 6.734, "b": 7.392, "c": 8.595, "beta": 126.57}, "sites": [["Sr", "4e", 0.1709, 0.1578, 0.2731], ["Cr", "4e", 0.3119, 0.6652, 0.1971], ["O", "4e", 0.1199, 0.6618, 0.6197], ["O", "4e", 0.2003, 0.5046, 0.2568], ["O", "4e", 0.33, 0.6019, 0.0238], ["O", "4e", 0.4071, 0.2202, 0.1217]], "relaxed_in": "r²SCAN", "starting_structure": "a measured one from the Crystallography Open Database"}, "values": {"barrier_eV": 1.78, "path_crosses_the_crystal": "in the bc plane", "hops_calculated_in_DFT": [{"between": "two Sr sites", "length_Å": 4.46, "saddle_above_the_lowest_form_eV": 1.75}, {"between": "two Sr sites", "length_Å": 4.25, "saddle_above_the_lowest_form_eV": 1.78}, {"between": "two Sr sites", "length_Å": 4.44, "saddle_above_the_lowest_form_eV": 1.81}], "neighbours_of_the_moving_ion": {"at_the_limiting_saddle": "5 O at 2.28 to 2.59 Å, 1 more O at 2.80 Å and 1 Cr at 3.10 Å", "nearest_other_atom_there": "Sr at 3.70 Å", "nearest_O_there_had_they_not_moved": "1.45 to 2.88 Å", "nearest_O_when_it_is_on_its_lattice_site": "9 at 2.58 to 2.93 Å"}, "by_the_learned_potential_alone": {"barrier_without_size_correction_eV": null, "energies_along_the_limiting_hop_without_size_correction_eV": [0.0, 0.28, 1.05, 1.69, 1.79, 1.57, 0.92, 0.33, 0.01], "limiting_hop_bows_by_Å": 0.4}}, "ground_state": {"method": "r²SCAN", "program": "dft", "energy_above_hull_meV_per_atom": 0, "magnetic_order": "none"}, "notes_on_the_results": {"notes": ["The barrier isn't corrected for the strain between the defect and its periodic copies, which is often worth 0.1 eV. The potential's correction, from a cell of 288 atoms (17.1 Å), wasn't applied, since not every form and saddle could be followed into that cell. With the larger cell's energies, the potential's own barrier would go from 1.79 to 1.43 eV. No elastic band was run there, and its forms and saddles were only relaxed again, so one of them may have turned into another. By a sum over point charges, the charge's interaction with its copies makes the barrier too high by about 1.5 eV divided by the static permittivity, which wasn't calculated.", "For comparison, r²SCAN by the DFT code puts the limiting saddle 1.89 eV above the same form of the vacancy, in the same supercell, where HSE06 has 1.78.", "On the vacancy as r²SCAN had relaxed it, HSE06 found forces of 0.67 eV/Å (rms), and took 1 step, which moved atoms by up to 0.07 Å. On the saddle as r²SCAN had relaxed it, HSE06 found forces of 0.68 eV/Å (rms), and took 1 step, which moved atoms by up to 0.11 Å.", "Of 7 candidate hops, the potential has a finished band for 5. With no correction for the cell's size, it has the limiting hop's top at 1.79 eV. The lowest hops that this calculation left to the potential are one of 4.51 Å in the bc plane, with its top at 2.32 eV; one of 5.58 Å, at 2.74 eV. Those with no finished band include one of 5.96 Å, whose roughly relaxed middle lies at 3.39 eV.", "HSE06's barrier was sought only for the easiest path. In the semilocal functional, the easiest path takes 1.89 eV, and joining hops into one network in all three directions takes 1.99 eV, by a calculation that rests partly on structures which only the potential relaxed.", "The potential's own barrier has no value, since the top of a hop that may decide the barrier changes from 1.79 to 1.43 eV between supercells of 48 and 288 atoms. Taken as they stand, its energies give 1.79 eV in this supercell."]}, "run_times": {"this_property": ["HSE06 single point, 12 runs: from 18 s (24 atoms, 12 k-points) to 26 s (47 atoms, 1 k-point, charged cell) on 16 vCPUs (AMD EPYC), summing to 4.6 min.", "r²SCAN single point, 13 runs: from 10 s (24 atoms, 12 k-points) to 17 s (47 atoms, 1 k-point, charged cell) on 4 vCPUs (AMD EPYC), summing to 3.1 min.", "The learned potential PET-MAD, relaxations and nudged elastic bands for a vacancy's hops, then single points of the smaller cell in PET-OMat (47 atoms, at least 5 paths, minima and saddles relaxed again with 287 atoms): 8.2 min on 16 vCPUs (AMD EPYC).", "The learned potential PET-MAD, finite-difference Hessian to precondition DFT's steps, 4 runs (47 atoms): 51 to 69 s each on 4 vCPUs (AMD EPYC), summing to 4.0 min.", "Together these used 3.9 vCPU-hours."]}}